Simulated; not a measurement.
{"formula": "TiRhPt2", "space_group": "P4/mmm", "property": "relaxed structure and formation energy", "method": {"name": "r²SCAN", "program": "dft", "known_error": "On alloys and other crystals with few anions or none in our tests, it missed measured formation enthalpies by 0.05 eV per atom and volumes by 1.5% on average. Its competing phases and elements may have used one too. Put on one zero, their energies agreed within 0.13 meV per atom in nine of ten, but about one magnetic run in fifty ended in another state."}, "notes": ["A learned potential took the relaxation's first steps, and DFT finished it. No distortion of lower symmetry was looked for, except any that an order of spins or orbitals brings, so the crystal may be unstable against one.", "The values with spin–orbit coupling rest on a further run, with no atom moved. All the others leave it out.", "The hull is built from a list of measured and predicted phases of these elements, in the same method. Most of those were relaxed by a learned potential and then loosely by DFT, which in a few left the potential's cell as it was.", "In our tests the cohesive energies of 22 transition metals missed by 0.4 eV per atom on average, and a compound carries its elements' errors in proportion.", "The states at the Fermi level are averaged over about 0.1 eV.", "The formation energy is relative to ω-Ti (lower in r²SCAN than its usual form), fcc Rh and fcc Pt.", "Our list of phases has no other structure of this formula, so none was compared."], "structure": {"cell": {"a": 3.857, "c": 3.932}, "sites": [["Ti", "1a", 0, 0, 0], ["Rh", "1c", 0.5, 0.5, 0], ["Pt", "2e", 0, 0.5, 0.5]], "relaxed_in": "r²SCAN", "before_relaxation": {"source": "a calculated one from the Alexandria database", "space_group": "P4/mmm", "cell": {"a": 3.887, "c": 3.958}, "sites": [["Ti", "1a", 0, 0, 0], ["Rh", "1c", 0.5, 0.5, 0], ["Pt", "2e", 0, 0.5, 0.5]]}}, "values": {"formation_energy_eV_per_atom": -0.897, "energy_above_hull_meV_per_atom": 0, "cohesive_energy_eV_per_atom": 6.27, "band_gap_eV": 0.0, "states_at_fermi_level_per_eV_per_atom": 0.65, "unenhanced_sommerfeld_coefficient_mJ_per_K2_per_mol_of_atoms": 1.52, "density_g_per_cm3": 15.36, "volume_Å3_per_atom": 14.62, "magnetic_order": "none", "formation_energy_with_spin_orbit_eV_per_atom": -0.889, "band_gap_with_spin_orbit_eV": 0.0, "states_at_fermi_level_with_spin_orbit_per_eV_per_atom": 0.66, "dimensions_of_bonding": 3, "is_polar": false, "nearest_neighbours_Å": {"Pt–Pt": 2.73, "Ti–Rh": 2.73}, "neighbours": {"Ti": "4 Rh at 2.73 Å and 8 Pt at 2.75 Å [cuboctahedron]", "Rh": "4 Ti at 2.73 Å and 8 Pt at 2.75 Å [cuboctahedron]", "Pt": "4 Pt at 2.73 Å, 4 Ti at 2.75 Å and 4 Rh at 2.75 Å [cuboctahedron]"}, "shortest_distances_of_other_pairs_Å": {"Ti–Ti": 3.86, "Rh–Rh": 3.86}, "lowest_mixture_of_other_formulas": [{"formula": "Ti2Rh3Pt3", "space_group": "Pmmm", "share_of_atoms": 0.5, "formation_energy_eV_per_atom": -0.861, "structure_is_from": "Alexandria"}, {"formula": "Ti2RhPt5", "space_group": "Pbam", "share_of_atoms": 0.5, "formation_energy_eV_per_atom": -0.917, "structure_is_from": "Alexandria"}], "energy_above_that_mixture_meV_per_atom": -8}, "notes_on_the_results": {"notes": ["The relaxed crystal is itself among the listed phases, one from Alexandria.", "No lower state came from starting with parallel or opposed spins."]}, "run_times": {"relaxation_and_ground_state": ["The learned potential PET-MAD, first guess at the structure, which DFT may not use (4 atoms): 11 s on 4 vCPUs (AMD EPYC).", "r²SCAN single point, 11 runs: from 6 s (4 atoms, 588 k-points, light settings) to 15 s (8 atoms, 384 k-points, spin-polarised, light settings) on 4 vCPUs (AMD EPYC), summing to 92 s.", "r²SCAN relaxation (4 atoms, 600 k-points, 4 steps): 8 s on 4 vCPUs (AMD EPYC).", "r²SCAN relaxation (4 atoms, 3,456 k-points, 5 steps): 11 s on 16 vCPUs (AMD EPYC).", "r²SCAN single point with band energies (4 atoms, 686 k-points, bands at 333 k-points): 12 s on 4 vCPUs (AMD EPYC).", "r²SCAN single point with density of states (4 atoms, 2,662 k-points): 12 s on 4 vCPUs (AMD EPYC).", "r²SCAN+SOC single point with density of states (4 atoms, 2,662 k-points): 13 s on 16 vCPUs (AMD EPYC).", "Together these used 15 vCPU-minutes."]}}